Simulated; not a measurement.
{"formula": "TiTaFe4", "space_group": "F-43m", "property": "plasma frequency and Fermi velocity", "method": {"name": "r²SCAN", "program": "The DFT code and BoltzTraP2 26.3.1", "known_error": "In our tests on 28 metals, its plasma frequencies missed the measured ones by 13% in the median and were mostly too high, most of all in the magnets Fe and FeSn, at 1.7 and 2.6 times the measured."}, "notes": ["BoltzTraP2 interpolated the bands from 104 irreducible k-points. The sums over the Fermi surface are at 300 K, without spin–orbit coupling. The plasma frequency is Drude's, unscreened. All electrons are taken to have one mean free path λ, which isn't calculated. Correlations that make electrons heavier are left out.", "These are the figures of the magnetic order that is given, and can change much with that order.", "The remaining notes are on the crystal's structure and ground state.", "r²SCAN puts the magnetic metals Cr, Fe and Co too low in energy beside many of their compounds, so one that has been made can seem unstable, most of all where that element is among its competing phases.", "r²SCAN can give a metal moments that are too large, or that the real one lacks, and can choose the wrong order."], "caution": "The crystal's structure or ground state is in some doubt; see the notes after the results.", "values": {"plasma_frequency_eV": 3.56, "rms_fermi_velocity_1e5_m_per_s": 3.14, "resistivity_times_mean_free_path_1e-16_ohm_m2": 12.7, "spin_polarisation_of_current_percent": -11}, "structure": {"cell": {"a": 6.829}, "sites": [["Ti", "4a", 0, 0, 0], ["Ta", "4c", 0.25, 0.25, 0.25], ["Fe", "16e", 0.6251, 0.6251, 0.6251]], "relaxed_in": "r²SCAN", "starting_structure": "a calculated one from the Alexandria database"}, "ground_state": {"method": "r²SCAN", "program": "dft", "energy_above_hull_meV_per_atom": 7, "magnetic_order": "ferrimagnetic"}, "notes_on_the_results": {"notes": ["The mean plasma frequency is 2.38 eV for the majority spin and 2.65 eV for the minority spin, which add in squares. In these sums the two spins have 0.30 and 0.36 states per eV and atom, with root-mean-square velocities of 3.11 and 3.16 × 10⁵ m/s. With one relaxation time, the current's spin polarisation is 11%, in favour of the minority spin.", "The remaining notes are on the crystal's structure and ground state.", "Learned potentials relaxed some other structures of this formula and put them higher, and DFT didn't calculate them, so one may still be lower."]}, "run_times": {"this_property": ["r²SCAN single point with band energies, 2 runs (6 atoms, 10×10×10 k-mesh, spin-polarised): 17 s (bands at 45 k-points) and 24 s (bands at 104 k-points) on 4 vCPUs (AMD EPYC).", "r²SCAN single point with band energies (6 atoms, 10×10×10 k-mesh, bands at 320 k-points, spin-polarised): 25 s on 16 vCPUs (AMD EPYC).", "BoltzTraP2, band interpolation and Boltzmann transport, 2 runs (6 atoms): 9 s (10 bands, 45 irreducible k-points) and 9 s (9 bands, 104 irreducible k-points) on 4 vCPUs (AMD EPYC).", "Together these used 11 vCPU-minutes."]}}